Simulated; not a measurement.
{"formula": "BiOCl", "space_group": "P4/nmm", "property": "relaxed structure and ground state", "method": {"name": "revPBE", "program": "dft", "in_general": "The crystal is relaxed with density functional theory in a plane-wave PAW code, using revPBE, a GGA functional, with spin. DFT starts from a learned potential's guess (PET-MAD or PET-OMat) where that lies near the starting structure, and from the starting structure too where the guess goes far. A few collinear magnetic orders are tried wherever a moment survives, and the relaxation keeps the starting symmetry unless such an order lowers it. All this is at 0 K, for perfectly ordered crystals, without zero-point energy, spin–orbit coupling, a Hubbard U or long-range dispersion forces.", "caveats": ["Spin–orbit coupling, which is left out, may narrow this gap. In our tests on 266 insulators with bismuth, pooled over methods from PBE and r²SCAN to hybrids and G₀W₀, it took 0.45 eV off the gap in the median, and up to 1.7."]}, "caution": "Some of these results are doubtful; see the notes after them.", "structure": {"origin_choice": 2, "cell": {"a": 3.925, "c": 10.138}, "sites": [["Bi", "2c", 0.25, 0.25, 0.1267], ["O", "2a", 0.75, 0.25, 0], ["Cl", "2c", 0.25, 0.25, 0.7312]], "relaxed_in": "revPBE", "starting_structure": "a measured one from the Crystallography Open Database", "before_relaxation": {"space_group": "P4/nmm", "origin_choice": 2, "cell": {"a": 3.886, "c": 7.349}, "sites": [["Bi", "2c", 0.25, 0.25, 0.171], ["O", "2a", 0.75, 0.25, 0], ["Cl", "2c", 0.25, 0.25, 0.6472]]}}, "values": {"volume_Å3_per_atom": 26.03, "density_g_per_cm3": 5.54, "formation_energy_eV_per_atom": -1.139, "band_gap_eV": 2.75, "least_direct_gap_eV": 3.31, "magnetic_order": "none"}, "measured": ["Measured at an unlisted temperature: a = 3.886 Å and c = 7.349 Å (Biswas et al., Crystal Growth & Design, 2013; COD 4509949). The relaxed volume is 40.7% larger. In the measured cell, the relaxed fractional coordinates put every atom within 0.62 Å of its measured place."], "notes_on_the_results": {"notes": ["Relaxed BiOCl: space group P4/nmm, 6 atoms in the primitive cell, 26.03 Å³ per atom, 5.54 g/cm³", "Neighbours: Bi has 4 O at 2.35 Å and 4 Cl at 3.13 Å. O has 4 Bi at 2.35 Å. Cl has 4 Bi at 3.13 Å. The shortest Bi–Bi distance is 3.78 Å.", "The strongest bonds, judged by their lengths, form layers, and the shortest contact between those is Cl–Cl at 5.45 Å.", "DFT ends in this structure from a learned potential's guess, which lay near the starting structure.", "Formation energy: −1.139 eV per atom, from rhombohedral Bi (space group R-3m), O₂ molecules and Cl₂ molecules.", "Magnetism: no moments survive from a start with parallel spins.", "Band gap (revPBE): 2.75 eV, indirect, from a point near k = (0.41, 0, 0.5) to Γ. The least direct gap is 3.31 eV, at Γ. Spin–orbit coupling, which is left out, may narrow this gap. In our tests on 266 insulators with bismuth, pooled over methods from PBE and r²SCAN to hybrids and G₀W₀, it took 0.45 eV off the gap in the median, and up to 1.7. Here k is in the reciprocal axes of the conventional cell."], "on_the_method": {"caveats": ["Its layers, chains or molecules are all but unbound in this functional, so its volume probably depends on where the relaxation stopped."]}}, "run_times": {"this_calculation": ["revPBE single point (6 atoms, 72 k-points, spin-polarised): 3 s on 4 vCPUs (AMD EPYC).", "revPBE relaxation, 3 runs (6 atoms): from 2 s (64 k-points, 2 steps) to 57 s (72 k-points, 27 steps) on 4 vCPUs, summing to 63 s.", "revPBE single point with band energies, 4 runs (6 atoms, 64 k-points): from 1 s (bands at 4 k-points) to 5 s (bands at 62 k-points) on 4 vCPUs, summing to 11 s.", "Together these used 5.1 vCPU-minutes."]}}